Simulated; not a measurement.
{"formula": "Ag2GaAlO4", "space_group": "P-3m1", "property": "point defect", "of": {"defect": "Ga on Ag's site"}, "method": {"name": "r²SCAN supercell at one k-point, searched from several starting structures in PBEsol, relaxed in VASP, given its energies by single points in our DFT code, corrected for its size, and set against HSE06's band edges", "program": "VASP 6.6.1 for the supercells' structures, with our DFT code for their energies, our DFT code for the band edges and the permittivity, and pydefect 0.10.1 for the correction", "known_error": "This sort of defect wasn't checked systematically, but donors' levels deeper than 0.1 eV were 0.4 eV from measured ones on average, and anion vacancies' 0.6 eV; formation energies were 0.5 eV off for Schottky and Frenkel pairs, nearly all in halides, and a like calculation of neutral oxygen vacancies was 0.8 eV off. All those tests but the oxygen vacancies' had VASP's energies for the supercells, and not our DFT code's. The cells weren't relaxed again in our DFT code, which would usually change the energies only slightly. A capture's relaxation and emission peak are more sensitive to that."}, "notes": ["Charges from +2 to 0 were calculated, in a supercell of 96 atoms whose images lie 10.2 Å apart. There, at one mean-value k-point, away from Γ, VASP relaxed eight defect structures with PBEsol, and then, with r²SCAN, the best at each charge that the defect held. A relaxation stops, often at its first step in the second functional, once it is predicted to gain under 4 meV more in the first or 8 meV in the second, and that gain is counted. One that runs out of steps may have up to 50 meV left. The size correction (after Kumagai and Oba) uses a static permittivity of 8.2 to 11.4 by axis.", "The remaining notes are on the crystal's structure and ground state.", "r²SCAN puts Cu's and Ag's filled d levels too high, so such a compound's gap is typically 0.8 to 1.5 eV too narrow, and can close."], "caution": "Some of these results are doubtful; see the notes after them.", "structure": {"cell": {"a": 2.931, "c": 12.349}, "sites": [["Ag", "2d", "1/3", "2/3", 0.253], ["Ga", "1a", 0, 0, 0], ["Al", "1b", 0, 0, 0.5], ["O", "2d", "1/3", "2/3", 0.0827], ["O", "2d", "1/3", "2/3", 0.4238]], "relaxed_in": "r²SCAN", "starting_structure": "a calculated one from the Open Quantum Materials Database"}, "values": {"host_band_gap_eV": 2.42, "stable_charges": [2, 1, 0], "further_charges_may_be_stable": true, "transition_levels": [{"charges": "+2/+1", "above_valence_band_eV": 1.06, "below_conduction_band_eV": 1.36}, {"charges": "+1/0", "above_valence_band_eV": 1.25, "below_conduction_band_eV": 1.17}], "formation_energy_with_fermi_level_at_valence_band_top_eV": {"+2": 1.43, "+1": 2.49, "0": 3.74}, "formation_energy_with_fermi_level_in_mid_gap_eV": 3.7, "growth_for_these_energies": {"chemical_potentials_from_elements_at_0_K_eV": {"Ga": -3.86, "Ag": 0.0}, "in_equilibrium_with": ["the phases into which the crystal would decompose, in its place", "elemental Ag", "solid AgAlO₂ from the Materials Project", "solid AgGaO₂ from the Materials Project", "solid Al₂O₃ from the Materials Project"]}, "unpaired_electrons": {"+2": 0, "+1": 1, "0": 0}, "capture_of_a_carrier": {"charge_before": 0, "captures": "hole", "zero_phonon_line_eV": 1.25, "relaxation_energy_eV": 0.42, "mean_phonon_energy_meV": 57, "huang_rhys_factor": 7.4, "classical_barrier_to_nonradiative_capture_eV": 0.4, "emission_peak_if_radiative_eV": 0.83, "emission_width_at_300_K_eV": 0.41}}, "ground_state": {"method": "r²SCAN", "program": "our DFT code", "energy_above_hull_meV_per_atom": 8, "magnetic_order": "none"}, "notes_on_the_results": {"notes": ["Aligned by the mean electrostatic potential, HSE06's valence-band top lies 0.69 eV below r²SCAN's, and its conduction-band bottom 0.24 eV above r²SCAN's, whose gap is 1.49 eV with the supercell's settings. Unless it is said below, a deep level stays put while those edges move, so its depth changes by that edge's shift.", "The formation energies and levels are from single points in our DFT code with r²SCAN, at the same k-point, on the structures that VASP relaxed: the perfect cell's and the defect's at charges of +2, +1 and 0. The elements' energies are our DFT code's too, as the chemical potentials are. The structures, the spins, the orbitals that decide which states count and the relaxation that follows a capture are VASP's. So are r²SCAN's own gap and band edges above.", "At a charge of +2, it has 2 O at 1.85 Å, where Ag had 2 O at 2.11 Å. At a charge of +1, with one unpaired electron and 51% of the atoms' spin on one Ga and two O, it has 2 O at 2.04 Å, where Ag had 2 O at 2.11 Å. At a charge of 0, it has 2 O at 2.13 to 2.17 Å, where Ag had 2 O at 2.11 Å.", "By these energies the crystal can't form from O₂ at 1000 K and 1 bar (−1.10 eV for O), so, of the growths that its competing phases allow, the one that needs the least of that gas is taken, whether or not it is the best. These energies put the crystal 8 meV per atom above its competing phases of other formulas, which is within the functional's error, so it is taken as level with them, which narrows the chemical potentials' range or fixes them.", "At a charge of 0 the defect can capture a hole from the valence-band top, which frees 1.25 eV. The atoms then move, by 1.1 amu^½ Å in mass-weighted distance, and give 0.42 eV to phonons, so the emission peaks at 0.83 eV. Of that relaxation, 0.16 eV is the correction for the cell's size, mostly for the ions' polarisation beyond it. The motion and its forces are only those within the cell. By the forces that set off that motion, the phonons' mean energy is 57 meV, and so the Huang–Rhys factor is 7.4. That makes the band 0.37 eV wide at half its height in the cold, and 0.41 eV at 300 K. The two states' parabolas cross 0.40 eV up, which is the classical barrier to capture without light. Any error in HSE06's gap passes into these energies. Stiff modes rule the phonons' mean energy, so the Huang–Rhys factor is a lower bound. In our tests in GaN, this method's emission peaks were 0.15 to 0.9 eV too low.", "No run was made at a negative charge, since the search stops where PBEsol shows no level of the defect's own for more electrons, so such a state isn't ruled out.", "The charge +1 is stable by only 0.10 eV, which is within this method's error, so it may not be stable at all. Only the nearest neighbours are listed, so longer bonds may be left out. HSE06 often makes so wide a gap too narrow, by a few tenths of an eV or, in the widest, by over 2 eV, so levels may lie further from one edge or both than is given, and one just inside the true gap may be missed. The edges' error also passes into the formation energies of charged states, and of those with a shallow or localised carrier."]}, "run_times": {"this_property": ["Our DFT code, r²SCAN single point, 5 runs: from 5 s (8 atoms, 128 k-points) to 2.0 min (96 atoms, 1 k-point, spin-polarised, charged cell) on 4 vCPUs, summing to 5.4 min.", "Our DFT code, HSE06 single point with band energies (8 atoms, 225 k-points, bands at 3 k-points): 62 s on 16 vCPUs (AMD EPYC).", "Our DFT code, r²SCAN single point with band energies (8 atoms, 225 k-points, bands at 4 k-points): 7 s on 4 vCPUs (AMD EPYC).", "Our DFT code, r²SCAN DFPT Γ-point phonons, permittivity and Born charges with their ground state (8 atoms, 225 k-points, further k-points of its own for the field's response): 18 s on 16 vCPUs (AMD EPYC).", "pydefect, finite-size charge corrections, 9 runs: 2 to 4 s each on 4 vCPUs, summing to 21 s.", "Its runs, timed or not, include those on the perfect crystal, and any on an element, but not those behind its hull of competing phases."]}}